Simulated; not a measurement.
{"about": "The threshold displacement energy is the least kinetic energy that one atom of a crystal has to be given for a defect to be left behind. It decides which ions and electrons damage the crystal in plasma etching, ion implantation and electron microscopy, and it depends strongly on the direction of the kick.", "case": "Ga, bonded to 4 As, in InGaAs2 (CuAu-ordered zinc blende structure), kicked in one direction (random direction 5, along [−0.75 1 0.93], 65° from pointing at a bonded neighbour)", "series": ["Displacing Ga, bonded to 4 As, in InGaAs2 (CuAu-ordered zinc blende structure), as the kick's direction (indexed in pseudo-cubic axes) changes", "Displacing an atom X, bonded to 4 Z, in crystals AXZ2 of the CuAu-ordered zinc blende structure, with the kick's direction fixed (random direction 5, along [−0.75 1 0.93], 65° from pointing at a bonded neighbour), as the crystal changes"], "method": "Born–Oppenheimer molecular dynamics in r²SCAN, in VASP (plane waves to 300 eV, the PAW files In_d_GW, Ga, As, one mean-value k-point, no spin, and Gaussian smearing of 0.1 eV), in a cell of 144 atoms at the lattice constants of r²SCAN. One atom of the relaxed crystal is given the kick, and our own velocity Verlet integrator moves the atoms on VASP's forces. Friction on the half of the atoms that lie farthest from the kick stands in for the rest of the crystal. A trajectory ends once every atom is back on a site of its own element, though not necessarily its first one, or once the damage has stopped changing. What is left is then relaxed, and counts as damage if an atom is still out of place and the cell lies over 0.5 eV above the perfect one. The kick is raised in strides of 20%, or more while no atom gets far, and the first stride that leaves damage is halved. Where an atom first went over 1.8 bonds and came back, at under two thirds of the threshold, the kicks 9.5% on either side are tried too. This ordered crystal stands in for the alloy in chips, which is random.", "limits": "The nuclei are classical and start at rest, with no thermal or zero-point motion, which would blur the threshold. The electrons stay in their lowest state without spin, so excited states and doping play no part. The cell as a whole is neutral, though a vacancy and an interstitial in it can take opposite charges. Damage counts as lasting if it's still there at the end, however small the barrier to its healing, so much of it may not survive at room temperature. A stronger kick doesn't always leave more damage, and a narrow window of damage can be missed between the kicks that were tried, or below them.", "tests_of_the_method": "The cell's size, the friction and the rules for ending a trajectory were tested without DFT, on 180 thresholds in eight classical models of Si, diamond, SiC, GaN, CdTe, quartz and MgO, against longer runs in cells of about 4,000 atoms with no friction, and with the damage relaxed in both. Of the thresholds for any damage, 60% were the same and 86% within 20%, but 8% differed by over a factor of 1.5, and those for a vacancy and an interstitial did about as well. In the same models a search in steps of 9.5% found a lower window of damage in a tenth of the cases, a median 30% lower. The PAW files' errors at short range are from two free atoms' energy in r²SCAN, in VASP at 400 eV, less that with all electrons, in PySCF. Of 24 relaxed vacancy–interstitial pairs that were drawn at random (in Al2O3, AlN, GaAs, Ge, MgO, Si3N4, SiC, SiGe, SiO2), and run for 0.5 ps at about 250 K, 24 lasted. ", "lab_check": "In tetrahedral semiconductors this method passed its check against measurements. It sets r²SCAN's least threshold for a vacancy and an interstitial, over 10 to 16 directions, against one study's least threshold for each atom, as measured by irradiation with electrons: Si in Si, 10.4 against 12.9 eV (−19%, Loferski and Rappaport, Phys. Rev. 111, 432 (1958)); Ge in Ge, 9.52 against 14.5 eV (−34%, Loferski and Rappaport, Phys. Rev. 111, 432 (1958)); C in diamond, 31.1 against 35 eV (−11%, Phys. Rev. B 14, 3690 (1976)); C in SiC (3C), 18 against 21 eV (−14%, Limoge, C. R. Physique 9, 370 (2008)); As in GaAs, 10.4 against 10 eV (+4%, Barry et al., IEEE Trans. Nucl. Sci. 37, 1726 (1990)); P in InP, 10.4 against 8 eV (+30%, Massarani and Bourgoin, Phys. Rev. B 34, 2470 (1986)); Ga in GaN, 23.7 against 19 eV (+25%, IEEE Trans. Nucl. Sci. (2002)). The median error is 19%, against a pass mark of 25%. Of the 13 pairs whose measured values differ by a factor of 1.5 or more, 11 are in the right order, against a mark of 80%, and the error in their log ratios is 32% of those ratios' size, against a mark of 50%. Our rule for an empty site was changed after InP's first results had been seen. That is 7 of the 14 atoms that were planned, and the rest were left out for their cost and their little use in chips. Indium in InP wasn't among them, as its two measurements disagree (3 to 4 eV, and 6.7), but our 10.4 eV is at least 55% over both, and with 6.7 the pairs' order would just miss its mark. Our damage may be among any element and has to last only a picosecond or less, whereas a measurement is put down to one element, and sees only defects that last far longer.", "crystal_in_r²SCAN": {"name": "InGaAs2 (CuAu-ordered zinc blende structure)", "axes_in_which_directions_are_indexed_Å": {"a": [4.153, 4.153, 0.0], "b": [-4.153, 4.153, 0.0], "c": [0.0, 0.0, 5.921]}, "volume_per_atom_Å³": 25.53, "masses_Da": {"In": 114.82, "Ga": 69.72, "As": 74.92}, "shortest_distance_between_the_supercell's_images_Å": 17.2, "the_struck_atom's_bonds_Å": {"As": [2.48, 2.48, 2.48, 2.48]}, "the_struck_atom's_Bader_charge": 0.68, "mean_Bader_charges": {"In": 0.78, "Ga": 0.68, "As": -0.73}}, "direction": {"name": "random direction 5, along [−0.75 1 0.93], 65° from pointing at a bonded neighbour", "unit_vector": [-0.792, 0.112, 0.6], "atoms_near_its_line": [{"element": "As", "ahead_Å": 0.58, "aside_Å": 2.41}, {"element": "As", "ahead_Å": 0.83, "aside_Å": 2.34}, {"element": "As", "ahead_Å": 1.05, "aside_Å": 2.25}, {"element": "In", "ahead_Å": 3.65, "aside_Å": 2.01}, {"element": "As", "ahead_Å": 4.34, "aside_Å": 2.14}, {"element": "As", "ahead_Å": 4.38, "aside_Å": 2.43}]}, "threshold_displacement_energy_in_r²SCAN": {"for_any_lasting_damage": {"eV": 7.93, "between_eV": [7.57, 8.29]}, "for_a_vacancy_and_an_interstitial": {"eV": 7.93, "between_eV": [7.57, 8.29]}, "about": "Each is the middle of the two kicks that it lies between. The second needs an empty site: one that is left over when as many sites as possible are each given an atom of their own, within 0.8 of their shortest bond, or 0.65 for an atom of another element that has a nearer site. The second is usually sought up to three times the first, or 153 eV. The first also counts switched bonds and swapped atoms, if they cost over 0.5 eV. Either counts damage among any of the crystal's elements, and not only the struck one."}, "kicks_tried_in_r²SCAN": [{"kick_eV": 6.91, "outcome": "no damage: the crystal healed", "farthest_move_of_the_struck_atom_Å": 3.26, "most_kinetic_energy_of_another_atom_eV": 1.9, "fs": 495, "steps": 88, "drift_in_energy_as_percent_of_the_kick": -0.1}, {"kick_eV": 7.57, "outcome": "no damage: the crystal healed as it was relaxed", "farthest_move_of_the_struck_atom_Å": 4.01, "most_kinetic_energy_of_another_atom_eV": 0.2, "fs": 541, "steps": 88, "drift_in_energy_as_percent_of_the_kick": -1.8}, {"kick_eV": 8.29, "outcome": "damage (empty sites: 1 Ga; atoms between sites or sharing one: 1 Ga)", "farthest_move_of_the_struck_atom_Å": 5.11, "most_kinetic_energy_of_another_atom_eV": 0.4, "stored_energy_eV": 4.65, "fs": 766, "steps": 120, "drift_in_energy_as_percent_of_the_kick": 0.0}], "course_of_the_weakest_damaging_kick_in_r²SCAN": {"kick_eV": 8.29, "columns": ["fs", "the struck atom's distance from its site, Å", "its kinetic energy, eV", "the cell's potential energy, eV"], "rows": [[5.19, 0.25, 8.09, 0.2], [7.56, 0.36, 7.92, 0.37], [12.4, 0.58, 7.5, 0.79], [17.38, 0.81, 7.05, 1.21], [27.81, 1.25, 6.18, 2.0], [39.04, 1.7, 5.17, 2.91], [58.42, 2.36, 3.34, 4.56], [89.14, 3.11, 1.5, 5.75], [135.65, 3.84, 0.63, 5.74], [195.65, 4.51, 0.31, 6.87], [293.15, 4.79, 0.09, 6.21], [435.65, 4.99, 0.01, 6.06], [653.15, 4.9, 0.02, 5.82]], "highest_potential_energy": {"eV": 7.15, "as_percent_of_the_kick": 86, "fs": 218.1, "the_struck_atom's_distance_from_its_site_Å": 4.68}, "most_kinetic_energy_of_another_atom": {"element": "As", "eV": 0.36, "fs": 450.6}, "closest_approaches_Å": {"As–As": 3.37, "As–Ga": 2.27, "As–In": 2.43, "Ga–Ga": 2.62, "Ga–In": 2.52, "In–In": 3.53}, "error_of_the_PAW_files_for_two_free_atoms_that_close_as_percent_of_the_kick": "No two atoms came within the range that was tested."}, "what_it_leaves_in_r²SCAN": {"kick_eV": 8.29, "the_struck_atom_ends": "between sites, 5.0 Å from its start", "empty_sites": [{"element": "Ga", "from_the_struck_atom's_site_Å": 0.0}], "atoms_out_of_place": 1, "those_atoms": [{"atom": "the struck Ga (number 1)", "moved_Å": 4.96, "nearest_site": "As", "from_that_site_Å": 2.57, "from_the_nearest_empty_site_or_its_periodic_image_Å": 4.96, "neighbours_Å": [["As", 2.54], ["As", 2.55], ["As", 2.56], ["As", 2.62], ["In", 3.14], ["In", 3.14]]}], "atoms_that_took_a_like_atom's_site": 0, "stored_energy_eV": 4.65, "stored_as_percent_of_the_kick": 56}, "energies_by_method": {"about": "Single points in VASP, without spin, on the r²SCAN structures from the kick of 8.29 eV, each less the perfect cell's energy in the same method. They show how far the methods agree on the energies behind the threshold, and aren't thresholds themselves.", "potential_energy_of_its_highest_frame": {"r²SCAN": {"eV": 7.15}, "PBEsol": {"eV": 6.13, "percent_over_r²SCAN": -14.3}, "RPBE": {"eV": 6.0, "percent_over_r²SCAN": -16.0}, "HSE06": {"eV": 7.4, "percent_over_r²SCAN": 3.4}, "with_other_settings": {"r²SCAN on four k-points": {"eV": 7.16, "percent_over_r²SCAN": 0.1}}, "the_methods_agree_on_its_sign": true}, "energy_stored_in_the_relaxed_damage": {"r²SCAN": {"eV": 4.65}, "PBEsol": {"eV": 3.92, "percent_over_r²SCAN": -15.7}, "RPBE": {"eV": 3.88, "percent_over_r²SCAN": -16.5}, "HSE06": {"eV": 4.89, "percent_over_r²SCAN": 5.0}, "with_other_settings": {"r²SCAN on four k-points": {"eV": 4.66, "percent_over_r²SCAN": 0.2}}, "the_methods_agree_on_its_sign": true}, "spin": "In r²SCAN, a start from parallel moments on the atoms around the damage finds no lower state with spin."}, "projectiles_from_r²SCAN's_threshold_for_any_damage": {"about": "The least energy with which each could hand a free atom of this element 7.93 eV, in one head-on collision. These aren't a real ion's thresholds: it loses energy on its way in and pushes on several atoms at once, but in a compound can hand on more by way of another element's atom.", "ions_eV": {"H": 141.0, "He": 38.6, "B": 17.1, "F": 11.8, "Ar": 8.56, "As": 7.94, "Xe": 8.75}, "electron_keV": 209.0}, "structures": {"about": "Lengths are in Å, positions are Cartesian, and atoms are counted from 0.", "primitive_cell": {"symbols": ["In", "Ga", "As", "As"], "cell": [[4.1531, 0.0, 0.0], [0.0, 4.1531, 0.0], [0.0, 0.0, 5.9211]], "positions": [[0.0, 0.0, 0.0], [2.0765, 2.0765, 2.9606], [0.0, 2.0765, 1.5979], [2.0765, 0.0, 4.3232]]}, "struck_atom_of_the_primitive_cell": 1, "supercell_in_primitive_vectors": [[3, 0, 2], [0, 3, 2], [-3, 0, 2]], "struck_atom_of_the_supercell": {"number": 1, "starts_at": [-6.23, 2.077, 14.803]}, "supercell_after_the_kick_of_8.29_eV": {"symbols": ["In", "Ga", "As", "As", "In", "Ga", "As", "As", "In", "Ga", "As", "As", "In", "Ga", "As", "As", "In", "Ga", "As", "As", "In", "Ga", "As", "As", "In", "Ga", "As", "As", "In", "Ga", "As", "As", "In", "Ga", "As", "As", "In", "Ga", "As", "As", "In", "Ga", "As", "As", "In", "Ga", "As", "As", "In", "Ga", "As", "As", "In", "Ga", "As", "As", "In", "Ga", "As", "As", "In", "Ga", "As", "As", "In", "Ga", "As", "As", "In", "Ga", "As", "As", "In", "Ga", "As", "As", "In", "Ga", "As", "As", "In", "Ga", "As", "As", "In", "Ga", "As", "As", "In", "Ga", "As", "As", "In", "Ga", "As", "As", "In", "Ga", "As", "As", "In", "Ga", "As", "As", "In", "Ga", "As", "As", "In", "Ga", "As", "As", "In", "Ga", "As", "As", "In", "Ga", "As", "As", "In", "Ga", "As", "As", "In", "Ga", "As", "As", "In", "Ga", "As", "As", "In", "Ga", "As", "As", "In", "Ga", "As", "As", "In", "Ga", "As", "As"], "cell": [[12.4592, 0.0, 11.8422], [0.0, 12.4592, 11.8422], [-12.4592, 0.0, 11.8422]], "positions": [[-8.33, 0.13, 11.92], [-10.27, 2.08, 17.67], [-8.12, 2.07, 13.63], [-6.21, 0.21, 15.95], [-8.33, 4.02, 11.92], [-6.2, 6.16, 14.9], [-8.26, 6.19, 13.44], [-6.21, 3.95, 15.94], [-8.07, 4.31, 17.68], [-6.21, 6.26, 20.71], [-8.31, 6.27, 19.38], [-6.24, 4.16, 22.06], [-8.27, 8.34, 17.76], [-6.23, 10.42, 20.76], [-8.3, 10.4, 19.37], [-6.22, 8.32, 22.1], [-4.18, -0.02, 5.93], [-2.18, 2.08, 8.93], [-4.18, 2.07, 7.51], [-2.07, 0.0, 10.24], [-4.14, 0.12, 11.92], [-2.14, 2.08, 14.72], [-4.3, 2.07, 13.61], [-2.09, 0.02, 16.15], [-4.25, -0.03, 17.66], [-2.08, 2.08, 20.69], [-4.11, 2.08, 19.26], [-2.08, 0.0, 22.06], [-4.13, 4.03, 11.93], [-2.09, 6.2, 14.8], [-4.16, 6.2, 13.43], [-2.09, 4.14, 16.15], [-4.26, 4.19, 17.66], [-2.09, 6.24, 20.71], [-4.15, 6.22, 19.34], [-2.08, 4.16, 22.06], [-4.15, 8.27, 11.86], [-2.09, 10.36, 14.8], [-4.16, 10.38, 13.42], [-2.09, 8.3, 16.16], [-4.16, 8.31, 17.77], [-2.09, 10.37, 20.73], [-4.16, 10.38, 19.38], [-2.08, 8.3, 22.1], [-4.16, 8.34, 23.7], [-2.09, 10.41, 26.64], [-4.16, 10.41, 25.28], [-2.09, 8.31, 28.0], [0.01, 0.0, -0.04], [2.11, 2.08, 2.7], [-0.07, 2.08, 1.55], [2.08, 0.04, 4.32], [-0.08, -0.13, 5.89], [2.14, 2.08, 8.97], [0.11, 2.08, 7.44], [2.09, -0.02, 10.26], [0.0, 0.02, 11.85], [2.08, 2.08, 14.8], [0.02, 2.08, 13.45], [2.07, 0.01, 16.17], [-0.03, 0.01, 17.75], [2.07, 2.08, 20.73], [0.01, 2.08, 19.35], [2.1, 0.0, 22.09], [-0.07, 4.28, 5.88], [2.08, 6.25, 8.89], [0.0, 6.27, 7.54], [2.08, 4.18, 10.26], [0.0, 4.14, 11.85], [2.08, 6.2, 14.79], [0.0, 6.23, 13.44], [2.07, 4.15, 16.17], [-0.03, 4.15, 17.75], [2.08, 6.22, 20.72], [0.0, 6.22, 19.36], [2.1, 4.15, 22.09], [0.0, 4.15, 23.64], [2.12, 6.36, 26.56], [0.0, 6.21, 25.29], [2.09, 4.12, 27.99], [0.0, 8.3, 11.85], [2.13, 10.25, 14.72], [0.0, 10.4, 13.45], [2.09, 8.27, 16.18], [-0.02, 8.28, 17.75], [2.08, 10.37, 20.74], [0.0, 10.34, 19.38], [2.08, 8.29, 22.09], [0.0, 8.31, 23.69], [2.08, 10.41, 26.63], [0.0, 10.38, 25.28], [2.09, 8.34, 28.02], [-0.01, 8.33, 29.59], [2.08, 10.39, 32.56], [0.0, 10.39, 31.2], [2.08, 8.32, 33.93], [4.39, -0.15, 5.85], [6.39, 2.08, 8.88], [4.16, 2.08, 7.46], [6.22, -0.01, 10.22], [4.17, 0.0, 11.85], [6.23, 2.08, 14.81], [4.16, 2.08, 13.44], [6.22, 0.0, 16.17], [4.14, 0.01, 17.77], [6.21, 2.08, 20.78], [4.16, 2.08, 19.38], [6.23, 0.01, 22.15], [4.17, 4.15, 11.85], [6.23, 6.22, 14.81], [4.16, 6.23, 13.43], [6.22, 4.15, 16.17], [4.14, 4.15, 17.77], [6.22, 6.19, 20.76], [4.16, 6.21, 19.38], [6.23, 4.14, 22.15], [4.16, 8.33, 11.85], [6.26, 10.45, 14.9], [4.2, 10.41, 13.44], [6.24, 8.29, 16.16], [4.19, 8.27, 17.77], [6.25, 10.35, 20.72], [4.15, 10.34, 19.38], [6.23, 8.29, 22.1], [4.16, 8.28, 23.7], [6.23, 10.39, 26.65], [4.16, 10.38, 25.28], [6.24, 8.32, 27.99], [8.31, 0.0, 11.82], [10.35, 2.08, 14.78], [8.28, 2.08, 13.42], [10.33, 0.0, 16.14], [8.31, 4.16, 11.82], [10.37, 6.25, 14.8], [8.3, 6.23, 13.43], [10.33, 4.15, 16.14], [8.28, 4.17, 17.78], [10.37, 6.24, 20.73], [8.3, 6.23, 19.38], [10.39, 4.15, 22.08], [8.3, 8.3, 17.77], [10.37, 10.38, 20.71], [8.31, 10.4, 19.34], [10.38, 8.31, 22.1]]}}, "run_times": ["r²SCAN relaxation of the crystal's own cell in VASP (4 atoms): 435 s on 16 vCPUs (Intel Xeon).", "r²SCAN relaxation in VASP (144 atoms): 983 s on 32 vCPUs (AMD EPYC).", "a leg of a r²SCAN trajectory in VASP, 9 runs (144 atoms): 532 to 3,845 s each on 32 vCPUs (AMD EPYC, Intel Xeon).", "r²SCAN relaxation after a trajectory, in VASP, 2 runs (144 atoms): 1,133 to 2,258 s each on 32 vCPUs (AMD EPYC, Intel Xeon).", "single points in VASP (r²SCAN, PBEsol, RPBE), 3 runs (144 atoms): 323 to 611 s each on 32 vCPUs (AMD EPYC, Intel Xeon).", "single point in VASP (r²SCAN), 4 runs (144 atoms): 714 to 1,291 s each on 32 vCPUs (AMD EPYC).", "single points in VASP (r²SCAN, HSE06), 3 runs (144 atoms): 6,405 to 8,226 s each on 32 vCPUs (AMD EPYC).", "r²SCAN single point in VASP, with Bader's charges by critic2 (144 atoms): 457 s on 32 vCPUs (Intel Xeon)."]}